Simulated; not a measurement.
{"formula": "NaTl5I6", "space_group": "C2/m", "property": "band gap", "method": {"name": "HSE06, without phonons or spin–orbit coupling, but for the values that name the coupling", "program": "dft", "known_error": "In our tests on ten halides of Tl or Pb, HSE06 without spin–orbit coupling missed the measured gap by 0.3 eV on average, either way."}, "notes": ["The change that spin–orbit coupling makes to the gap is from HSE06 made self-consistent with it.", "In our tests on five halides of Tl or Pb, HSE06's gap with the coupling was 0.4 to 1.0 eV narrower than the measured one.", "Coordinates of k are in the reciprocal axes of the conventional cell."], "structure": {"cell": {"a": 8.46, "b": 14.47, "c": 8.397, "beta": 109.28}, "sites": [["Na", "2a", 0, 0, 0], ["Tl", "2d", 0, 0.5, 0.5], ["Tl", "4g", 0, 0.3367, 0], ["Tl", "4h", 0, 0.1744, 0.5], ["I", "4i", 0.2308, 0, 0.7485], ["I", "8j", 0.234, 0.1576, 0.2347]], "relaxed_in": "r²SCAN+rVV10", "starting_structure": "a calculated one from the Alexandria database"}, "values": {"band_gap_eV": 2.87, "gap_type": "indirect", "valence_top_at": "zone-boundary point k = (0, 1, 0)", "conduction_bottom_at": "zone-boundary point k = (0.5, 0.5, −0.5)", "least_direct_gap_eV": 2.97, "least_direct_gap_at": "zone-boundary point k = (0.5, 0.5, −0.5)", "band_gap_with_spin_orbit_eV": 2.52, "least_direct_gap_with_spin_orbit_eV": 2.61}, "ground_state": {"method": "r²SCAN+rVV10", "program": "dft", "energy_above_hull_meV_per_atom": 22, "band_gap_eV": 2.53, "band_gap_with_spin_orbit_eV": 2.18, "magnetic_order": "none"}, "run_times": {"this_property": ["HSE06 single point with band energies (12 atoms, 3×3×3 k-mesh, bands at 6 k-points): 57 s on 16 vCPUs (Intel Xeon).", "HSE06 single point (12 atoms, 8 k-points): 16 s on 16 vCPUs (Intel Xeon).", "HSE06+SOC single point (12 atoms, 8 k-points): 99 s on 16 vCPUs (Intel Xeon).", "Together these used 46 vCPU-minutes."]}}